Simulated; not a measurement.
{"formula": "Mg3Au2Zn2P4", "space_group": "P-3m1", "property": "electric field gradients and quadrupole couplings", "method": {"name": "r²SCAN", "program": "dft", "known_error": "These runs use's own PAW data, which differ from the ground state's."}, "notes": ["The gradients are for atoms at rest. Vzz is the tensor's principal value of largest size. A coupling is the size of eQVzz/h, for the isotope's tabulated quadrupole moment Q (Stone, IAEA, INDC(NDS)-0833, 2021). A site's number counts its element's sites in the structure's order.", "Spin–orbit coupling is left out, which can move the gradients at and beside Au. In our tests it moved some heavy elements' by next to nothing, and Bi's in Bi₂Se₃ by over half."], "structure": {"cell": {"a": 4.095, "c": 13.714}, "sites": [["Mg", "1a", 0, 0, 0], ["Mg", "2c", 0, 0, 0.2689], ["Au", "2d", "1/3", "2/3", 0.1274], ["Zn", "2d", "1/3", "2/3", 0.564], ["P", "2d", "1/3", "2/3", 0.3828], ["P", "2d", "1/3", "2/3", 0.8587]], "relaxed_in": "r²SCAN", "starting_structure": "a guess, made by putting other elements into a structure that a learned potential had relaxed, and scaling its cell"}, "values": {"sites": {"Mg1": {"Vzz_1e21_V_per_m2": 0.14, "asymmetry": 0.0, "isotope": "25Mg", "quadrupole_coupling_size_MHz": 0.676, "highest_NQR_line_MHz": 0.203}, "Mg2": {"Vzz_1e21_V_per_m2": 0.17, "asymmetry": 0.0, "isotope": "25Mg", "quadrupole_coupling_size_MHz": 0.832, "highest_NQR_line_MHz": 0.25}, "Au": {"Vzz_1e21_V_per_m2": 49.2, "asymmetry": 0.0, "Vzz_axis": "along c", "isotope": "197Au", "quadrupole_coupling_size_MHz": 651, "highest_NQR_line_MHz": 326}, "Zn": {"Vzz_1e21_V_per_m2": -0.8, "asymmetry": 0.0, "isotope": "67Zn", "quadrupole_coupling_size_MHz": 2.35, "highest_NQR_line_MHz": 0.706}, "P1": {"Vzz_1e21_V_per_m2": -1.31, "asymmetry": 0.0}, "P2": {"Vzz_1e21_V_per_m2": -4.16, "asymmetry": 0.0}}}, "ground_state": {"method": "r²SCAN", "program": "dft", "energy_above_hull_meV_per_atom": 151, "magnetic_order": "none"}, "notes_on_the_results": {"notes": ["By Löwdin's projections in the DFT code, Au's d orbitals hold 9.66 electrons, and dxy + dx²−y² − (dxz + dyz)/2 − dz² is −0.09, with z along the axis of Vzz. These counts move charge from anions to cations, so they compare only between sites with like neighbours, and to about 0.03 electron. A positive imbalance makes Vzz more positive, but uneven p orbitals, which aren't counted, often outweigh it.", "The gradient at Au is less sure than the known error says. Those of linear gold(I) were 11 to 38% too small, and those of square-planar gold(III) up to 1.9 mm/s off, most of all where the measured one is near zero.", "At Mg1, Mg2, Zn, P1 and P2, a coarser mesh of k-points may change the gradient by up to a quarter, or by 0.04 × 10²¹ V/m² where it is small."]}, "run_times": {"this_property": ["r²SCAN single point with electric field gradients (11 atoms, 1,215 k-points): 53 s on 4 vCPUs (Intel Xeon).", "r²SCAN single point with electric field gradients on a coarser k-mesh as a check (11 atoms, 576 k-points): 41 s on 4 vCPUs (Intel Xeon).", "r²SCAN single point (11 atoms, 576 k-points): 31 s on 4 vCPUs (AMD EPYC).", "Together these used 8.3 vCPU-minutes."]}}